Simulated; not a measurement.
{"formula": "V6InGa", "space_group": "Pm-3", "property": "magnetic moments under pressure", "method": {"name": "r²SCAN, from cells of slightly less and more volume with the shape and atoms relaxed, at 0 K", "program": "dft", "known_error": "In our tests of r²SCAN on three strongly magnetic metals, the net moment's fall with pressure was within 12% of the measured one in two of them, but three times too small in YFe₂, and in 29 crystals whose d ln m/d ln V was 1 or more, another meta-GGA found no magnetic order in half, and typically differed by a factor of two in the rest."}, "notes": ["r²SCAN can give V, Cr or Mn moments that are too large, or that the real metal lacks, and may then make it far too soft. In one test, on ten metals in which a third or more of the atoms were of those elements and had at least 1 μB, three bulk moduli were 24 to 43% below the measured ones, and the rest within 18%.", "The remaining notes are on the crystal's structure and ground state.", "r²SCAN can give a metal moments that are too large, or that the real one lacks, and can choose the wrong order."], "caution": "The crystal's structure or ground state is in some doubt; see the notes after the results.", "values": {"log_moment_slope_with_log_volume": 2.32, "hydrostatic_bulk_modulus_GPa": 121}, "structure": {"cell": {"a": 4.932}, "sites": [["V", "6f", 0.2573, 0, 0.5], ["In", "1a", 0, 0, 0], ["Ga", "1b", 0.5, 0.5, 0.5]], "relaxed_in": "r²SCAN", "starting_structure": "a guess, made by putting other elements into another crystal's structure, and relaxing or resizing it with learned potentials"}, "ground_state": {"method": "r²SCAN", "program": "dft", "energy_above_hull_meV_per_atom": 65, "magnetic_order": "antiferromagnetic"}, "notes_on_the_results": {"notes": ["With 2% less and more volume (steps of 0.02 in ln V), and the shape and atoms relaxed, in the same magnetic order, the pressure changes by +2.54 and −2.31 GPa, which is a bulk modulus of 121 GPa.", "The integral of the spin density's size, which is 1.29 μB per atom, changes by −4.72% when squeezed and by +4.57% when stretched, so d ln m/d ln V is 2.32.", "The remaining notes are on the crystal's structure and ground state.", "In its magnetic order, a distortion strains the crystal by up to 0.9% and shifts atoms by up to 0.05 Å, which is averaged out in the structure that is given."]}, "run_times": {"this_property": ["r²SCAN relaxation in a fixed cell, 5 runs (8 atoms, 686 k-points, spin-polarised): from 28 s to 68 s (both of those: 3 steps) on 16 vCPUs, summing to 3.9 min."]}}